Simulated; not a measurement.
{"formula": "LaHg", "space_group": "Pm-3m", "property": "surface energy and work function", "of": {"face": "(1 1 1)", "terminations": ["La, with Hg at 1.12 Å beneath it as cut", "Hg, with La at 1.12 Å beneath it as cut"]}, "method": {"name": "r²SCAN on a slab", "program": "dft", "known_error": "In our r²SCAN tests on four faces of Fe and Ni, work functions were 0.25 to 1.0 eV too low, and Fe's mean surface energy matched measurement; other magnets' are untested."}, "notes": ["The slab was started in the crystal's magnetic order, and no other was tried at the face.", "The surface stress is rough: in our test on one face of a metal, it went from 0.8 to 1.9 N/m with the mesh and the thickness.", "The cut breaks 22.8 La–Hg (3.37 Å) and 11.4 La–La (3.90 Å) bonds per nm², for the two new faces together.", "The slab's two sides differ, so its energy and stress are their means, and any pair of numbers is in the order of the terminations.", "The slab is bare and stoichiometric. A learned potential (PET-OMat) chose its cut and starting positions, from which r²SCAN relaxed it, with its middle held. A reconstruction may have been missed, and no other thickness was tried.", "The values leave out spin–orbit coupling."], "caution": "The crystal's structure or ground state is in some doubt; see the notes after the results.", "structure": {"cell": {"a": 3.896}, "sites": [["La", "1a", 0, 0, 0], ["Hg", "1b", 0.5, 0.5, 0.5]], "relaxed_in": "r²SCAN", "starting_structure": "a measured one from the Crystallography Open Database", "slab": {"atoms": 14, "thickness_A": 15.7, "surface_cell": {"a": 5.51, "b": 5.51, "gamma": 60.0}}}, "values": {"mean_surface_energy_J_per_m2": 0.88, "work_function_eV": [2.46, 3.47], "mean_tensile_surface_stress_averaged_over_directions_N_per_m": 0.9, "outer_atoms_move_out_from_slab_middle_A": [{"La": -0.21}, {"Hg": -0.33}]}, "ground_state": {"method": "r²SCAN", "program": "dft", "energy_above_hull_meV_per_atom": 0, "magnetic_order": "ferromagnetic"}, "notes_on_the_results": {"notes": ["Another cut of this face gives 0.87 J/m².", "The remaining notes are on the crystal's structure and ground state.", "DFT often gives a metal weak moments that the real one lacks, so this one's may not be real."]}, "run_times": {"this_property": ["The learned potential PET-OMat, first guess at the structure, which DFT may not use (2 atoms): 7 s on 4 vCPUs (AMD EPYC).", "The learned potential PET-OMat, screening and relaxations of candidate slabs, 3 runs (at most 96 atoms): from 25 s (1 face) to 51 s (8 faces) on 16 vCPUs (AMD EPYC), summing to 1.7 min.", "r²SCAN relaxation in a fixed cell, 5 runs (spin-polarised, cell with vacuum): from 50 s (8 atoms, 100 k-points, 3 steps) to 4.5 min (28 atoms, 28 k-points, 4 steps) on 16 vCPUs (Intel Xeon), summing to 8.3 min.", "r²SCAN single point, 4 runs (spin-polarised, cell with vacuum): from 32 s (12 atoms, 140 k-points) to 2.2 min (28 atoms, 60 k-points) on 16 vCPUs, summing to 5.0 min.", "r²SCAN single point, 6 runs (spin-polarised): from 29 s (2 atoms, 3,332 k-points) to 3.1 min (4 atoms, 1,740 k-points) on 4 vCPUs (Intel Xeon), summing to 10 min.", "Together these used 4.7 vCPU-hours.", "These runs were for 5 cuts of its faces together."]}}